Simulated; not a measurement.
{"formula": "MgAg3Au4", "space_group": "I4/mmm", "property": "optical response and colour of a metal", "method": {"name": "r²SCAN", "program": "dft", "known_error": "In our tests on 21 metals, its reflectance near 633 nm missed the measured one by 4 percentage points in the median, but by 19 to 28 in copper, TiN and AuAl₂, and in an earlier test by 38 in VN."}, "notes": ["The spectrum is that of independent particles, without local fields or spin–orbit coupling. The free electrons' damping isn't calculated, but taken as 0.1 eV. The transitions between bands are smeared by 0.1 eV, and their lifetimes, which would smooth peaks and dips, are left out.", "A reflectance is a flat surface's at normal incidence, and the colour is that of its mirror reflection in daylight. They and ε are means over polarisations. The film is free-standing and has that mean ε, and the sunlight is AM1.5G. The sphere is far smaller than the wavelength, and a value for a range is a mean over photon energy.", "r²SCAN puts the filled d bands of Ag and Au too high, so any transitions from them begin too low, in a true metal by some tenths of an eV.", "The lowest plasmon is taken as the first energy at which ε₁ rises through zero with an ε₂ under 2, or under 5 if that zero is sharp."], "structure": {"cell": {"a": 4.111, "c": 16.381}, "sites": [["Mg", "2a", 0, 0, 0], ["Ag", "2b", 0, 0, 0.5], ["Ag", "4e", 0, 0, 0.2515], ["Au", "8g", 0, 0.5, 0.1226]], "relaxed_in": "r²SCAN", "starting_structure": "a calculated one from the Alexandria database"}, "values": {"unscreened_plasma_energy_of_free_electrons_eV": 8.05, "least_unscreened_plasma_energy_over_polarisations_eV": 7.5, "polarisation_of_plasmon_and_onset": "none, as they are those of the mean ε", "lowest_plasmon_eV": null, "interband_onset_eV": null, "reflectance_percent": {"450 nm": 62, "550 nm": 76, "633 nm": 85, "650 nm": 86}, "permittivity_at_633_nm": {"ε1": -15, "ε2": 6.0}, "interband_ε2": {"0.5 eV": 67, "0.75 eV": 23, "1 eV": 12, "1.25 eV": 8.1, "1.5 eV": 7.2, "2 eV": 5.0, "3 eV": 5.3, "5 eV": 4.5}, "plasmonic_quality_−ε1/ε2_at_633_nm": 2.6, "colour_CIELAB": {"L*": 90, "a*": 4, "b*": 12, "C*": 13}, "sunlight_absorbed_by_an_opaque_piece_percent": 18, "daylight_through_a_10_nm_film_percent": 46, "width_of_hyperbolic_range_eV": 0.0, "absorption_of_a_small_sphere_in_water_um2_per_um3": {"400 to 700 nm": 30, "700 to 1350 nm": 1.5}, "mean_interband_ε2_from_800_to_2500_nm": 19}, "ground_state": {"method": "r²SCAN", "program": "dft", "energy_above_hull_meV_per_atom": 13, "magnetic_order": "none"}, "notes_on_the_results": {"notes": ["The free electrons' plasma energy is 8.05 eV (8.3 across c and 7.5 along c). The mean ε₁ first rises through zero at 6.65 eV, but with an ε₂ of 3.0 that is too damped to count as a plasmon. With such a loss a zero counts only if its width is under a fifth of its energy, and this one's width is more than that energy. The mean ε has no plasmon up to 24 eV.", "Up to 8 eV, the mean ε₂ of the transitions between bands has a local peak of 6.4 at 2.6 eV. It is already over 1 at 0.3 eV, the lowest energy that is looked at, so no onset is given.", "At 633 nm, depending on the polarisation, it reflects 88% across c and 79% along c, a contrast of 9 points.", "The absorption of a small sphere of it in water has no strong, clear peak between 0.5 and 5 eV, but rises to 88 μm² per μm³ by 5 eV. The sphere's plasmon needs ε₁ near −3.5 and a small ε₂.", "From 6.37 eV to 6.82 eV, ε₁ is negative for one polarisation and positive for another. But to count as hyperbolic it has to be larger in size than ε₂ in both, and no such range is 0.05 eV wide. Within that stretch it comes nearest at 6.57 eV, where ε is −0.15 + 3.0i across c and 0.15 + 3.1i along c."]}, "run_times": {"this_property": ["r²SCAN single point with independent-particle optics (8 atoms, 512 k-points, 117 bands, k·p interpolation between the k-points): 81 s on 4 vCPUs (AMD EPYC)."]}}